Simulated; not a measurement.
{"formula": "V2NiRu", "space_group": "P4/mmm", "property": "magnetocrystalline anisotropy and orbital moments", "method": {"name": "r²SCAN with spin–orbit coupling, in the projected form, by second variation, summed by tetrahedra, without the spins' canting", "program": "dft", "known_error": "On 20 ferromagnetic metals in our tests, given their measured structures and orders, it had the measured easy direction for 16 and the anisotropy constant within a factor of two for 10, but another order can reverse its sign. r²SCAN has no unique form for spins that can tilt. On 60 random magnets with small cells, in the DFT code but with smearing, older PAW data and coarser k-meshes, the spin–orbit part in its multicollinear form, which we trust less, differed from the projected form's by a median of 21%, and had the other sign for 6."}, "notes": ["The anisotropy is for 0 K, and includes the dipolar energy. We haven't tested the orbital moments against measurements."], "caution": "The crystal's structure or ground state is in some doubt; see the notes after the results.", "structure": {"cell": {"a": 3.786, "c": 3.512}, "sites": [["V", "2e", 0, 0.5, 0.5], ["Ni", "1a", 0, 0, 0], ["Ru", "1c", 0.5, 0.5, 0]], "relaxed_in": "r²SCAN", "starting_structure": "a calculated one from the Alexandria database"}, "values": {"anisotropy_constant_MJ_per_m3": -0.043, "anisotropy_energy_meV_per_magnetic_atom": -0.0068, "easy_plane_at_right_angles_to": "c", "direction_is_clear_of_the_k_point_error": true, "orbital_moments_μB": {"spins along c": {"V": -0.004, "Ni": 0.02}, "spins along a": {"V": -0.001, "Ni": 0.015}}}, "ground_state": {"method": "r²SCAN", "program": "dft", "energy_above_hull_meV_per_atom": 107, "magnetic_order": "antiferromagnetic"}, "notes_on_the_results": {"notes": ["In the calculated order, spins are opposed in half of the V–V pairs at 2.68 Å and in none at 3.51 Å. The real crystal's pattern can be another.", "Spin–orbit coupling is added to the collinear state by second variation. In r²SCAN the spin moments within atomic spheres are V ±0.59; Ni ±0.28 and 0.00 μB.", "The spins lie in the plane at right angles to c. Along c they cost 0.0068 meV per magnetic atom more, so K = −0.043 MJ/m³, to within about 0.015 from the k-points and how they are summed.", "In meV per magnetic atom, the energy along a less that along c is made of −0.0134 from spin–orbit coupling in second variation with smearing, +0.0041 from removing the smearing and +0.0025 from the dipolar fields between the atoms (without a sample's shape). Half the change in each element's spin–orbit energy is V −0.0009, Ni −0.0056, Ru −0.0065. That splits what two elements cause together equally between them, and would add up to the first part if second order were exact.", "Orbital moments are means over a site's atoms, projected on orthogonalised (Löwdin) atomic orbitals, in second variation, and positive where parallel to the atom's spin.", "The dipolar part is summed over the spin density of the run without spin–orbit coupling. It leaves out each atom's field on itself, taking an atom to be all the points that lie nearest to it. With touching spheres as the atoms, it would be +0.0024 meV per magnetic atom, in place of +0.0025.", "In its projected form, r²SCAN sees the spin density only along the direction that is being tested, so a tilt of the spins away from that direction has no exchange field. Symmetry lets the spins cant when they lie along some of these directions. The projected form leaves out the energy of that canting, which can exceed the whole anisotropy, and reverse its sign.", "The finest k-mesh has 2,200 points. The directions' energies are summed on it by tetrahedra, which have no smearing but converge more slowly with the k-mesh. The density, the spin and orbital moments and the elements' shares have a Gaussian smearing of 0.1 eV. The PAW data and the cutoff, of 528 eV, are the defaults of the DFT code.", "The remaining notes are on the crystal's structure and ground state.", "DFT often gives a metal weak moments that the real one lacks, so this one's may not be real."]}, "run_times": {"this_property": ["r²SCAN single point (16 atoms, 275 k-points, spin-polarised): 62 s on 8 vCPUs (Intel Xeon).", "NumPy and SciPy, dipolar sum over the spin density: 12 s on 8 vCPUs (Intel Xeon).", "r²SCAN single point with force-theorem magnetic anisotropy, continued from the converged state (16 atoms, 275 k-points, 2,200-point k-mesh for the non-self-consistent bands, spin-polarised): 17 min on 8 vCPUs (Intel Xeon).", "Together these used 2.5 vCPU-hours."]}}